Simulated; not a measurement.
{"formula": "InGa2N3", "space_group": "Cmc2_1", "property": "point defect", "of": {"defect": "Mg on In's site"}, "method": {"name": "HSE06 supercell at one k-point, with the atoms held where r²SCAN left them after a search in PBEsol, and corrected for its size", "program": "VASP 6.6.1, with our DFT code for the band gap and the permittivities, and pydefect 0.10.1 for the correction", "known_error": "Only two deep acceptors' levels were checked, which were 0.06 and 0.13 eV deeper than measured."}, "notes": ["Charges from +1 to −1 were calculated, in a supercell of 72 atoms whose images lie 9.9 Å apart. There, at one mean-value k-point, away from Γ, VASP relaxed ten defect structures with PBEsol, and then, with r²SCAN, the best at each charge that the defect held. A relaxation stops, often at its first step in the second functional, once it is predicted to gain under 4 meV more in the first or 8 meV in the second, and that gain is counted. One that runs out of steps may have up to 50 meV left. The size correction (after Kumagai and Oba) uses a static permittivity of 10.6 to 12.0 by axis.", "Only the nearest neighbours are listed, so longer bonds may be left out.", "A shallow level's depth isn't the hybrid's own, since the model takes its mass and permittivity from the study in r²SCAN.", "The remaining notes are on the crystal's structure and ground state.", "The gap in r²SCAN is typically 20 to 30% too narrow, by our tests."], "caution": "Some of these results are doubtful; see the notes after them.", "structure": {"cell": {"a": 9.919, "b": 5.72, "c": 5.335}, "sites": [["In", "4a", 0, 0.1751, 0], ["Ga", "8b", 0.1705, 0.3366, 0.4968], ["N", "4a", 0, 0.1926, 0.5935], ["N", "8b", 0.1804, 0.3467, 0.1304]], "relaxed_in": "r²SCAN", "starting_structure": "a calculated one from the Materials Project"}, "values": {"host_band_gap_eV": 2.16, "stable_charges": [0, -1], "transition_levels": [{"charges": "0/-1", "above_valence_band_eV": 0.09, "below_conduction_band_eV": 2.07, "kind": "shallow acceptor"}]}, "ground_state": {"method": "r²SCAN", "program": "our DFT code", "energy_above_hull_meV_per_atom": 12, "magnetic_order": "none"}, "notes_on_the_results": {"notes": ["VASP then ran HSE06 on two of the defect's structures and on the perfect cell, with the atoms held. Those are the states that were stable in r²SCAN or might become so, and the hybrid hasn't tested any other charge. The valence-band top is the perfect cell's highest level, moved by r²SCAN's step from its k-point to the true top, and the gap of 2.2 eV is HSE06's by our DFT code.", "As the Fermi level rises through the gap, the defect's charge goes from 0 to −1. (0/−1) is shallow: no deeper state of its hole was found, and a hydrogen-like model with a calculated band mass of 0.79 free-electron masses binds it by roughly 0.088 eV. No positive state was found to be stable in the gap.", "Counting from the valence-band top, the study from r²SCAN's energies, in the same gap, has (0/−1) shallow, about 0.088 eV from the valence-band top by a hydrogen-like model.", "At a charge of −1, it has 4 N at 2.10 Å, where In had 4 N at 2.16 Å.", "In HSE06 some of the charge is in a band at a charge of 0, so that state is left out.", "These further numbers aren't settled. A state at a charge of 0 isn't counted, since some of the charge is in a band. If it is counted, then by HSE06's own states, at 0 and −1, (0/−1) lies 0.18 eV above the valence-band top. The energy of so spread a hole depends on the cell. At its one k-point, the perfect crystal's highest filled level lies 0.15 eV below the valence-band top, and the hole gains up to 0.14 eV by exchange with itself."]}, "run_times": {"this_property": ["Our DFT code, r²SCAN single point (12 atoms, 72 k-points): 5 s on 4 vCPUs (Intel Xeon 6975P-C).", "Our DFT code, HSE06 single point (12 atoms, 90 k-points): 46 s on 16 vCPUs (AMD EPYC).", "Our DFT code, r²SCAN single point with band energies (12 atoms, 150 k-points, bands at 4 k-points): 10 s on 4 vCPUs (AMD EPYC 9R45).", "Our DFT code, r²SCAN DFPT Γ-point phonons, permittivity and Born charges with their ground state (12 atoms, 144 k-points, 576-point k-mesh for the density and further k-points of its own for the field's response): 6.2 min on 4 vCPUs (AMD EPYC).", "pydefect, finite-size charge corrections, 13 runs: 2 to 4 s each on 4 vCPUs (AMD EPYC), summing to 37 s.", "Its runs, timed or not, include those on the perfect crystal, and the semilocal search for the defect's structures."]}}